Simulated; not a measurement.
{"formula": "Ca3MgU2N6", "space_group": "C2/m", "property": "altermagnetism and spin splitting", "method": {"name": "r²SCAN", "program": "dft", "known_error": "Its classing of a given order agreed with a second analysis for all 137 antiferromagnets in our tests, so it is as sure as the calculated order and structure."}, "notes": ["The values leave out spin–orbit coupling.", "The remaining notes are on the crystal's structure and ground state.", "A partly filled 5f shell has several states in r²SCAN, and a calculation can end in one that is up to 0.1 eV per atom above the lowest, with another gap and another ranking of the magnetic orders. In our tests against measurement, r²SCAN bound U₂N₃ too strongly, by 0.12 to 0.15 eV per atom, though it had UN's formation energy right.", "The moments on uranium are the spins alone, without the orbital moment, which opposes the spin and is usually as large or larger. The real moments on uranium, and their order, may be quite different, or they may vanish.", "r²SCAN puts the filled 5f levels of uranium too high and the empty ones too low, so the real gap may be much wider than r²SCAN's.", "With spin–orbit coupling a gap in r²SCAN is usually too narrow, so it needn't be nearer the real one than the gap without.", "r²SCAN can choose the wrong magnetic order, or give one to a crystal that really has none."], "structure": {"cell": {"a": 14.63, "b": 3.508, "c": 6.915, "beta": 104.96}, "sites": [["Ca", "2a", 0, 0, 0], ["Ca", "4i", 0.3392, 0, 0.6638], ["Mg", "2c", 0, 0, 0.5], ["U", "4i", 0.3392, 0, 0.182], ["N", "4i", 0.1619, 0, 0.6028], ["N", "4i", 0.1779, 0, 0.0631], ["N", "4i", 0.4876, 0, 0.2499]], "relaxed_in": "r²SCAN", "starting_structure": "a calculated one from the Alexandria database"}, "values": {"is_altermagnet": false, "largest_spin_moment_within_a_sphere_μB": 0.85}, "ground_state": {"method": "r²SCAN", "program": "dft", "energy_above_hull_meV_per_atom": 41, "magnetic_order": "antiferromagnetic"}, "notes_on_the_results": {"notes": ["In the calculated order, spins are opposed in all of the U–U pairs at 3.51 Å and in half at 3.58 Å. The real crystal's pattern can be another.", "It isn't an altermagnet, since a translation takes one spin's atoms to the other's, which makes the two spins' bands the same at every k-point. None of the orders that were searched is one."]}}